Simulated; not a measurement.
{"formula": "Pr2Te4O11", "space_group": "C2/c", "property": "relaxed structure and ground state", "method": {"name": "vdW-DF-cx", "program": "VASP 6.6.1", "in_general": "The crystal is relaxed with density functional theory in VASP, a plane-wave PAW code, using vdW-DF-cx, a nonlocal van der Waals functional, with spin. DFT starts from a learned potential's guess (PET-MAD or PET-OMat) where that lies near the starting structure, and from the starting structure too where the guess goes far. A few collinear magnetic orders are tried wherever a moment survives, and the relaxation keeps the starting symmetry unless such an order lowers it. All this is at 0 K, for perfectly ordered crystals, without zero-point energy, spin–orbit coupling or a Hubbard U. VASP gives the energies, forces and stresses, and our own optimiser moves the atoms and the cell, with the stress corrected for the finite cutoff.", "caveats": ["Holding 4f in the core can leave false steps in formation energy against La and Lu, which keep it in the valence. We haven't measured them in vdW-DF-cx. A frozen 4f shell overstates the lanthanides' contraction. In our r²SCAN tests against measured cells, insulators' volumes were typically 2% too large with Pr or Nd and 1 to 2% too small with Dy to Tm, against 0.5% too large with Y, La or Lu.", "Pr's filled 4f level can really lie above the anions' bands, and narrow the gap greatly. Pr₂O₃'s measured optical gap is 3.9 eV (quoted by Boust et al., arXiv:2110.00400), while in our test HSE06 gave 5.3 with that shell frozen.", "Our PAW files hold the 4f electrons of Pr in the core, as those of a trivalent ion, so its 4f moments and levels are left out unless a method treats that shell by name."]}, "notes": ["Pr is calculated as trivalent, with its 4f electrons held in the core, so their moment and levels are left out."], "structure": {"cell": {"a": 12.668, "b": 5.217, "c": 16.285, "beta": 106.45}, "sites": [["Pr", "8f", 0.1183, 0.2412, 0.0373], ["Te", "8f", 0.1237, 0.2313, 0.7053], ["Te", "8f", 0.1257, 0.2181, 0.3686], ["O", "4e", 0, 0.6324, 0.25], ["O", "8f", 0.0262, 0.0953, 0.6022], ["O", "8f", 0.0717, 0.3753, 0.4534], ["O", "8f", 0.1509, 0.4366, 0.1751], ["O", "8f", 0.2067, 0.0426, 0.9405], ["O", "8f", 0.2488, 0.4321, 0.3679]], "relaxed_in": "vdW-DF-cx", "starting_structure": "a measured one from the Crystallography Open Database", "before_relaxation": {"space_group": "C2/c", "cell": {"a": 12.688, "b": 5.236, "c": 16.292, "beta": 106.05}, "sites": [["Pr", "8f", 0.1189, 0.2442, 0.0376], ["Te", "8f", 0.1198, 0.2296, 0.703], ["Te", "8f", 0.1295, 0.2224, 0.3714], ["O", "4e", 0, 0.6458, 0.25], ["O", "8f", 0.0266, 0.0948, 0.6014], ["O", "8f", 0.0724, 0.3795, 0.4528], ["O", "8f", 0.1476, 0.4453, 0.1727], ["O", "8f", 0.2068, 0.0394, 0.9422], ["O", "8f", 0.2495, 0.4336, 0.3703]]}}, "values": {"volume_Å3_per_atom": 15.18, "density_g_per_cm3": 6.23, "formation_energy_eV_per_atom": -1.889, "band_gap_eV": 3.18, "least_direct_gap_eV": 3.31, "magnetic_order_without_4f_moments": "none"}, "measured": ["Measured at an unlisted temperature: a = 12.688 Å, b = 5.236 Å, c = 16.292 Å and β = 106.05° (Ijjaali et al., Journal of Alloys and Compounds 354, 115, 2003; COD 1531569). The relaxed volume is 0.8% smaller. In the measured cell, the relaxed fractional coordinates put every atom within 0.07 Å of its measured place."], "notes_on_the_results": {"notes": ["Relaxed Pr₂Te₄O₁₁: space group C2/c, 34 atoms in the primitive cell, 15.18 Å³ per atom, 6.23 g/cm³", "Neighbours: Pr has 8 O at 2.39 to 2.59 Å [1 more O at 3.48 Å]. Te1 has 4 O (3 at 1.86 to 2.03 and 1 at 2.42 Å). Te2 has 3 O (1 at 1.89, 1 at 1.90 and 1 at 1.92 Å) [TeO₃ trigonal pyramid]. O1 has 2 Te at 2.03 Å (139° apart). O2, O3 and O5 have 1 Te at 1.89 to 1.92 Å and 2 Pr at 2.40 to 2.59 Å. O4 has 1 Te at 1.86 Å and 1 Pr at 2.39 Å. O6 has 2 Te at 1.92 and 2.42 Å and 1 Pr at 2.52 Å. The shortest Pr–Pr distance is 3.84 Å.", "Formation energy: −1.889 eV per atom, from double hcp Pr (space group P6_3/mmc), trigonal Te (space group P3_121) and O₂ molecules.", "Holding 4f in the core can leave false steps in formation energy against La and Lu, which keep it in the valence. We haven't measured them in vdW-DF-cx. A frozen 4f shell overstates the lanthanides' contraction. In our r²SCAN tests against measured cells, insulators' volumes were typically 2% too large with Pr or Nd and 1 to 2% too small with Dy to Tm, against 0.5% too large with Y, La or Lu. Pr's filled 4f level can really lie above the anions' bands, and narrow the gap greatly. Pr₂O₃'s measured optical gap is 3.9 eV (quoted by Boust et al., arXiv:2110.00400), while in our test HSE06 gave 5.3 with that shell frozen.", "Magnetism: no moments survive from a start with parallel spins. Pr's 4f moment is left out, since its 4f electrons are held in the core.", "Band gap (vdW-DF-cx): 3.18 eV, indirect, from Γ to a point near k = (0, 0.54, 0). The least direct gap is 3.31 eV, at a point near k = (0, 0.55, 0). Here k is in the reciprocal axes of the conventional cell."]}, "run_times": {"this_calculation": ["The learned potential PET-OMat, first guess at the structure, which DFT may not use (34 atoms): 18 s on 4 vCPUs (AMD EPYC).", "VASP, vdW-DF-cx single point, 2 runs (34 atoms): 2.4 min (12 k-points, spin-polarised, light settings) and 4.1 min (48 k-points) on 32 vCPUs (AMD EPYC).", "The learned potential PET-OMat, finite-difference Hessian to precondition DFT's relaxation (34 atoms): 22 s on 4 vCPUs (AMD EPYC).", "VASP, vdW-DF-cx relaxation (34 atoms, 12 k-points, 5 steps): 7.9 min on 32 vCPUs (AMD EPYC).", "VASP, vdW-DF-cx single point with band energies (34 atoms, 25 k-points, bands at 93 k-points): 10 min on 32 vCPUs (AMD EPYC).", "Together these used 13 vCPU-hours."]}}